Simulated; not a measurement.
{"formula": "YFeO3", "space_group": "P6_3/mmc", "property": "electronic permittivity and Born charges", "method": {"name": "HSE06 perturbation theory, with the ions held, on the structure from r²SCAN+U (U = 2.5 eV on Fe), in its magnetic order and averaged over that order's domains", "program": "dft", "known_error": "In our tests of HSE06 on 15 magnetic insulators, beside four in which it gave no value or didn't finish, the electronic permittivity was typically 6% from the measured one, and no crystal's mean error was much over 10%, except in two compounds of Eu, whose values were 20 and 51% too high."}, "notes": ["The indices and the reflectance, at normal incidence, hold well below the gap and above the vibrations, and the polarisability is by Clausius and Mossotti's relation. A single permittivity is a mean over directions, and the single index and the reflectance follow from the mean electronic permittivity. The principal indices are listed lowest first, and the birefringence is their spread.", "Tensors have x along a and y in the plane of a and b, and a Born tensor is that of the atom at its site's listed position, with a row for each direction of the field. An element's sites are numbered in the structure's order.", "The structure's stability wasn't tested in HSE06.", "The remaining notes are on the crystal's structure and ground state.", "In our tests on oxides, the gap in r²SCAN with a U missed measured ones by 0.5 eV on average, and was about as often too wide as too narrow.", "r²SCAN+U can choose the wrong magnetic order, or give one to a crystal that really has none."], "caution": "The crystal's structure or ground state is in some doubt; see the notes after the results.", "values": {"electronic_permittivity": 4.43, "refractive_index": 2.1, "principal_refractive_indices": [2.103, 2.103, 2.109], "birefringence": 0.006, "reflectance_below_the_gap": 0.127, "electronic_polarisability_Å3_per_formula_unit": 8.03, "electronic_permittivity_tensor": [[4.42, 0, 0], [0, 4.42, 0], [0, 0, 4.45]], "born_charges_e": [{"site": "Y", "mean": 3.91, "tensor": [[3.97, 0, 0], [0, 3.97, 0], [0, 0, 3.79]]}, {"site": "Fe", "mean": 3.47, "tensor": [[3.12, 0, 0], [0, 3.12, 0], [0, 0, 4.18]]}, {"site": "O1", "mean": -2.25, "tensor": [[-2.56, 0, 0], [0, -2.56, 0], [0, 0, -1.62]]}, {"site": "O2", "mean": -2.57, "tensor": [[-2.26, 0, 0], [0, -2.26, 0], [0, 0, -3.18]]}]}, "measured": ["Measured on YFeO3 (Pnma): size of the birefringence 0.034 (single crystal, n_a - n_b, light along c, wavelengths 1100-1800 nm; later compensator data somewhat smaller, polarization rotation spectrum)."], "structure": {"cell": {"a": 3.526, "c": 11.719}, "sites": [["Y", "2a", 0, 0, 0], ["Fe", "2c", "1/3", "2/3", 0.25], ["O", "2b", 0, 0, 0.25], ["O", "4f", "1/3", "2/3", 0.0856]], "relaxed_in": "r²SCAN+U (U = 2.5 eV on Fe)", "starting_structure": "a calculated one from the Materials Cloud three-dimensional crystals database, as copied in the data set Massive Atomic Diversity"}, "ground_state": {"method": "r²SCAN+U", "program": "dft", "energy_above_hull_meV_per_atom": 43, "magnetic_order": "antiferromagnetic"}, "notes_on_the_results": {"notes": ["The remaining notes are on the crystal's structure and ground state.", "The crystal lies 43 meV per atom above another structure of this formula, a measured one (COD 2101386) in space group Pnma.", "A non-collinear magnetic order, of which none was calculated, is likely to be lower.", "In its magnetic order, a distortion shifts atoms by up to 0.03 Å, which is averaged out in the structure that is given."]}, "run_times": {"this_property": ["HSE06 single point (20 atoms, 24 k-points, spin-polarised): 32 s on 16 vCPUs (AMD EPYC).", "HSE06 DFPT permittivity and Born charges with their ground state (20 atoms, 24 k-points, spin-polarised): 14 min on 32 vCPUs (AMD EPYC).", "Together these used 7.6 vCPU-hours."]}}